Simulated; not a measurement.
{"formula": "Mn3Al", "space_group": "I4/mmm", "property": "magnetic ground state among collinear orders", "method": {"name": "r²SCAN", "program": "dft", "known_error": "On metals of V to Ni other than oxides and halides in our tests, it told rightly whether a magnet has a net moment or is an antiferromagnet in 82 of 96, made strong magnets' net moments 14% too large on average, and gave moments to 13 of 22 that have no magnetic order. Its competing phases and elements may have used one too. Put on one zero, their energies agreed within 0.13 meV per atom in nine of ten, but about one magnetic run in fifty ended in another state."}, "notes": ["The moments are spins alone, and a site's is that within a sphere whose radius is about 0.4 of its atom's shortest bond.", "A label such as Mn1 counts that element's sites, in the structure's order.", "Moments that are too large can reverse the polarisation's sign, as they do in iron.", "In our tests r²SCAN made most magnetic metals' net moments too large, a few by over half. A weak moment can be several times too large, and even a large one may not be real.", "r²SCAN's large moments on Mn made several metals' volumes over 5% too large in our tests."], "caution": "Some of these results are doubtful; see the notes after them.", "values": {"magnetic_order": "ferrimagnetic", "kind_of_order_is_decided_in_this_method": true, "net_moment_μB_per_formula_unit": 2.02, "magnetisation_T": 0.44, "site_moments_μB": {"Mn1": -3.61, "Mn2": 2.9, "Al": -0.1}, "spin_polarisation_at_fermi_level_percent": -79, "list_of_orders": [{"order": "the ground state's order (spins opposed in all of the Mn1–Mn2 pairs at 2.64 Å, none of the Mn2–Mn2 pairs at 2.71 Å and none at 3.63 Å)", "energy_meV_per_magnetic_atom": 0}, {"order": "spins opposed in half of the Mn1–Mn2 pairs at 2.64 Å, none of the Mn2–Mn2 pairs at 2.71 Å and all at 3.63 Å", "energy_meV_per_magnetic_atom": 45}, {"order": "spins opposed in half of the Mn1–Mn2 pairs at 2.64 Å, all of the Mn2–Mn2 pairs at 2.71 Å and none at 3.63 Å", "energy_meV_per_magnetic_atom": 113}]}, "structure": {"cell": {"a": 3.84, "c": 7.268}, "sites": [["Mn", "2a", 0, 0, 0], ["Mn", "4d", 0, 0.5, 0.25], ["Al", "2b", 0, 0, 0.5]], "relaxed_in": "r²SCAN", "starting_structure": "a calculated one from the Alexandria database"}, "ground_state": {"method": "r²SCAN", "program": "dft", "energy_above_hull_meV_per_atom": 0}, "notes_on_the_results": {"notes": ["By their coarse meshes of k-points, the list's energies can be several meV off.", "The polarisation is averaged over about 0.1 eV, and is negative since it favours the minority spin.", "The crystal's relaxation moved far from the starting structure.", "The crystal's relaxation began in space group Immm with 4 atoms in the primitive cell, and ended within 0.03 Å of the higher symmetry of space group I4/mmm.", "Spins are opposed in all of the Mn1–Mn2 pairs at 2.64 Å and in none of the Mn2–Mn2 pairs at 2.72 Å.", "This is the lowest state found from 14 collinear starts. The list's distances and energies, per Mn, are from rougher runs with fewer k-points, on the structure relaxed from parallel spins. Some spins of a parallel start turned over by themselves, so there is no relaxed parallel state to compare with. The list leaves out further states, from +123 up."]}}